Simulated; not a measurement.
{"material": "amorphous Hf₈₆Ti₁₄ oxide", "family": "amorphous high-κ oxides", "design": {"base": "Hf", "second": "Ti", "second_percent": 14, "third": null, "third_percent": 0, "fourth": null, "fourth_percent": 0, "nitrogen": 0}, "nominal_atomic_percent": {"Hf": 28.67, "O": 66.67, "Ti": 4.67}, "method": "One cell of this glass, which learned potentials quenched from the melt and DFT then relaxed. One cell's values scatter about the glass's. Springs kept the hot anions from pairing. So fast a quench leaves more disorder than a real glass has, and the composition may really crystallise or unmix. VASP then calculated the cells in r²SCAN+rVV10 at one k-point, without spin. A cell counts as relaxed if no force is over 0.15 eV/Å. A learned potential proposes how the ions follow a strain or a field, and directions in which it slides are pinned. That can leave one cell's modulus a fifth too high. The moduli are Voigt's averages, an upper bound. Neighbours are counted within 1.32 times the cation's usual distance to its three nearest anions, and their means are over the cations. The mean bond length averages each kind of bond's median. The formation energy is from the elements' crystals and molecules, whose runs had their own cutoff and k-meshes, with no correction. The electrons' responses are plain r²SCAN's. The spectrum is of independent electrons on a finer mesh, with the empty bands raised by HSE06's shift. Tauc's line is fitted where α is 30,000 to 200,000 per cm, and no gap is given where it ends well below the cells' lowest transitions. The index is at 633 nm, from ε∞ in a finite field, with that spectrum's dispersion.", "check_against_measurements": {"summary": "Against measurements on dense films and bulk glasses of oxides and oxynitrides, this method's mean error, and its root-mean-square error in a change, were: density 1% low and 5% (45 cases); Young's modulus 18% low and 21% (29 cases); index 1% high and 3% (34 cases); dielectric constant κ 3% low and 37% (76 cases); Tauc gap 13% low and 23% (31 cases, and 1 with no value). Over amorphous materials of all sorts, they were 1% high and 2% for 50 bond lengths, and 1% high and 13% for 53 coordination numbers. No formation energy or thermal conductivity was compared.", "properties": {"density": {"bar": "met", "least_change_taken_as_resolved": "12%"}, "Young's modulus": {"bar": "missed, with an error in a change of 21% (23% among films), against a bar of 11% and 64% for predicting no change", "least_change_taken_as_resolved": "26%"}, "refractive index": {"bar": "missed, with an error in a change of 4.1% among films, against a bar of 3.5% and 19% for predicting no change", "least_change_taken_as_resolved": "7%"}, "dielectric constant κ": {"bar": "missed, with an error in a change of 37% (45% among films), against a bar of 15% and 90% for predicting no change", "least_change_taken_as_resolved": "57%"}, "Tauc gap": {"bar": "missed, with an error in a change of 23%, against a bar of 9% and 39% for predicting no change", "least_change_taken_as_resolved": "26%"}, "mean bond length": {"bar": "missed, with an error in a change of 2.7% among films, against a bar of 2% and 22% for predicting no change", "least_change_taken_as_resolved": "4%"}, "mean coordination number": {"bar": "missed, with an error in a change of 13% (15% among films), against a bar of 10% and 69% for predicting no change", "least_change_taken_as_resolved": "17%"}}}, "atoms_in_the_cell": {"Hf": 28, "O": 66, "Ti": 5}, "density_g_per_cm3": 8.989, "youngs_modulus_gpa": 166.45, "mean_coordination": 6.455, "mean_bond_length_angstrom": 2.085, "formation_energy_ev_per_atom": -3.676, "static_dielectric_constant": 23.03, "refractive_index": 2.171, "tauc_gap_ev": 4.216, "bulk_modulus_gpa": 154.161, "shear_modulus_gpa": 63.047, "electronic_dielectric_constant": 4.555, "hse06_gap_between_levels_at_gamma_ev": 4.306, "failures": [], "structure_from_the_learned_potential": {"cubic_cell_side_angstrom": 10.546, "positions_angstrom": {"Hf": [[6.662, 9.14, 3.973], [0.717, 7.534, 10.323], [4.197, 1.794, 9.889], [4.363, 7.251, 1.504], [6.365, 9.872, 10.068], [8.008, 7.002, 1.902], [9.966, 4.538, 0.254], [1.339, 5.576, 6.352], [4.536, 4.158, 2.565], [2.299, 9.623, 3.893], [6.56, 1.662, 6.982], [7.506, 2.277, 3.352], [4.616, 1.073, 2.556], [6.742, 4.424, 0.111], [1.33, 2.545, 7.85], [9.611, 8.055, 4.571], [3.792, 7.365, 8.903], [1.366, 5.275, 2.921], [8.977, 3.643, 7.584], [6.67, 5.435, 5.553], [3.048, 2.349, 5.066], [8.362, 6.978, 8.863], [4.421, 4.327, 7.807], [9.731, 9.899, 1.708], [1.619, 1.986, 1.89], [9.962, 1.286, 4.856], [3.897, 10.432, 6.773], [0.585, 9.099, 7.223]], "O": [[10.115, 6.41, 3.365], [4.695, 8.636, 7.591], [3.596, 8.187, 3.245], [4.562, 2.013, 6.696], [3.017, 3.203, 8.84], [2.789, 7.246, 0.133], [2.668, 6.094, 7.79], [5.006, 5.777, 9.028], [5.511, 7.969, 5.195], [0.442, 9.057, 3.283], [5.47, 5.505, 1.249], [0.435, 4.594, 4.725], [2.833, 0.194, 2.247], [4.71, 5.679, 6.234], [6.214, 3.052, 1.824], [8.168, 1.872, 8.336], [8.199, 10.504, 0.25], [2.552, 3.516, 3.409], [3.698, 2.605, 1.372], [5.955, 10.344, 6.19], [4.842, 2.633, 3.955], [10.412, 1.163, 0.968], [7.896, 6.553, 4.176], [3.172, 5.671, 2.156], [2.34, 6.283, 4.657], [1.946, 8.64, 8.747], [2.159, 1.199, 6.539], [7.216, 6.774, 7.132], [7.318, 6.734, 10.516], [8.458, 5.054, 1.557], [3.34, 0.256, 8.745], [5.806, 0.685, 8.749], [8.977, 0.676, 3.162], [3.814, 0.37, 4.581], [2.597, 3.816, 6.387], [2.162, 1.449, 10.504], [7.3, 8.857, 8.542], [5.02, 8.381, 10.403], [5.161, 0.507, 0.693], [7.922, 8.838, 5.556], [6.185, 8.01, 2.309], [10.144, 6.056, 9.443], [8.431, 8.783, 2.994], [2.423, 9.147, 5.941], [5.167, 5.698, 3.85], [0.668, 6.007, 1.102], [9.917, 8.347, 8.625], [10.224, 9.958, 5.64], [5.517, 3.291, 9.489], [0.507, 0.417, 8.495], [8.14, 4.747, 9.116], [0.164, 7.333, 6.178], [0.655, 3.692, 1.653], [6.488, 3.798, 6.939], [10.365, 2.925, 9.408], [8.738, 4.907, 6.022], [10.207, 2.279, 6.571], [6.374, 0.406, 3.214], [7.808, 1.687, 5.369], [0.347, 4.399, 7.592], [1.28, 1.295, 3.941], [0.942, 9.424, 0.552], [7.229, 4.105, 4.14], [9.382, 3.045, 3.62], [9.426, 8.006, 0.838], [8.32, 2.879, 0.401]], "Ti": [[6.515, 8.554, 6.891], [4.102, 6.775, 4.784], [9.165, 4.833, 4.19], [9.104, 1.582, 10.08], [1.717, 10.412, 9.707]]}}, "structure_relaxed_by_dft": {"cubic_cell_side_angstrom": 10.515, "positions_angstrom": {"Hf": [[6.657, 9.151, 3.981], [0.72, 7.497, 10.289], [4.185, 1.79, 9.853], [4.336, 7.248, 1.519], [6.335, 9.829, 10.04], [7.946, 6.984, 1.895], [9.923, 4.521, 0.244], [1.331, 5.542, 6.345], [4.522, 4.15, 2.556], [2.272, 9.62, 3.891], [6.543, 1.663, 6.959], [7.479, 2.285, 3.316], [4.597, 1.076, 2.539], [6.691, 4.461, 0.075], [1.32, 2.493, 7.858], [9.6, 8.023, 4.558], [3.791, 7.329, 8.881], [1.36, 5.247, 2.907], [8.953, 3.625, 7.555], [6.644, 5.442, 5.537], [3.038, 2.35, 5.056], [8.346, 6.968, 8.838], [4.408, 4.306, 7.783], [9.689, 9.85, 1.699], [1.602, 1.979, 1.879], [9.921, 1.285, 4.84], [3.904, 10.404, 6.751], [0.608, 9.08, 7.202]], "O": [[10.095, 6.374, 3.374], [4.698, 8.609, 7.568], [3.57, 8.179, 3.25], [4.547, 2.01, 6.68], [3.011, 3.196, 8.81], [2.787, 7.21, 0.134], [2.654, 6.058, 7.793], [5.014, 5.73, 9.053], [5.535, 7.925, 5.173], [0.442, 9.011, 3.252], [5.481, 5.526, 1.296], [0.441, 4.545, 4.724], [2.812, 0.195, 2.217], [4.694, 5.705, 6.261], [6.179, 3.049, 1.804], [8.13, 1.855, 8.312], [8.155, 10.462, 0.261], [2.539, 3.494, 3.385], [3.678, 2.597, 1.351], [5.956, 10.313, 6.136], [4.834, 2.639, 3.948], [10.369, 1.152, 0.973], [7.871, 6.535, 4.151], [3.165, 5.665, 2.155], [2.328, 6.256, 4.646], [1.952, 8.6, 8.726], [2.15, 1.174, 6.508], [7.201, 6.761, 7.114], [7.271, 6.731, 10.472], [8.417, 5.048, 1.521], [3.313, 0.259, 8.713], [5.762, 0.655, 8.695], [8.939, 0.66, 3.157], [3.813, 0.373, 4.558], [2.61, 3.814, 6.364], [2.126, 1.473, 10.441], [7.298, 8.834, 8.519], [4.993, 8.353, 10.366], [5.144, 0.501, 0.682], [7.928, 8.82, 5.547], [6.15, 8.038, 2.305], [10.129, 6.029, 9.4], [8.406, 8.746, 2.987], [2.446, 9.102, 5.927], [5.131, 5.666, 3.877], [0.654, 5.991, 1.108], [9.9, 8.33, 8.595], [10.234, 9.92, 5.589], [5.518, 3.256, 9.432], [0.516, 0.405, 8.462], [8.121, 4.747, 9.083], [0.181, 7.307, 6.17], [0.641, 3.681, 1.639], [6.472, 3.795, 6.901], [10.311, 2.896, 9.381], [8.717, 4.917, 6.016], [10.181, 2.253, 6.567], [6.36, 0.436, 3.199], [7.805, 1.707, 5.36], [0.355, 4.355, 7.585], [1.275, 1.278, 3.919], [0.932, 9.385, 0.553], [7.222, 4.103, 4.125], [9.362, 3.031, 3.584], [9.376, 7.97, 0.819], [8.271, 2.878, 0.395]], "Ti": [[6.512, 8.54, 6.875], [4.075, 6.768, 4.799], [9.139, 4.809, 4.191], [9.048, 1.571, 10.061], [1.714, 10.378, 9.701]]}}, "run_times": ["melt and quench on the learned potential PET-MAD-S 1.6 (with VASP's single points, to correct its pressure), 6 runs (99 to 102 atoms): 3,629 to 7,085 s each on 4 vCPUs (AMD EPYC, Intel Xeon).", "r²SCAN+rVV10 relaxation in VASP, 6 runs (99 to 102 atoms): 556 to 4,049 s each on 16 vCPUs (AMD EPYC, Intel Xeon).", "r²SCAN response to a field in VASP, 4 runs (99 to 102 atoms): 804 to 2,053 s each on 16 vCPUs (AMD EPYC, Intel Xeon).", "r²SCAN+rVV10 force constants in VASP, 4 runs (99 to 102 atoms): 617 to 2,184 s each on 16 vCPUs (AMD EPYC, Intel Xeon).", "r²SCAN+rVV10 elastic constants in VASP, 6 runs (99 to 102 atoms): 1,114 to 2,210 s each on 16 vCPUs (AMD EPYC, Intel Xeon).", "HSE06 levels in VASP, 4 runs (99 to 102 atoms): 200 to 335 s each on 16 vCPUs (AMD EPYC, Intel Xeon).", "r²SCAN optical spectrum in VASP, 4 runs (99 to 102 atoms): 556 to 838 s each on 16 vCPUs (AMD EPYC, Intel Xeon)."]}